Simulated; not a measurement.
{"defect": "a vacancy of O", "passivant": "F", "place": "5.7 Å into the amorphous SiO₂ from interface 1, orthorhombic Hf₀.₅Zr₀.₅O₂(100) under amorphous SiO₂", "stack": "orthorhombic Hf₀.₅Zr₀.₅O₂(100) on amorphous SiO₂", "series": ["the passivants of one O vacancy (at O149, a vacancy of O) in a stack of orthorhombic Hf₀.₅Zr₀.₅O₂(100) on amorphous SiO₂, by the passivant", "F at the O vacancy of amorphous SiO₂ in a stack of orthorhombic Hf₀.₅Zr₀.₅O₂(100) on amorphous SiO₂, by its depth at interface 1, orthorhombic Hf₀.₅Zr₀.₅O₂(100) under amorphous SiO₂"], "model": "The clean cell has 261 atoms and is 11.3 × 11.3 Å in the plane. It repeats 13 Å of orthorhombic Hf₀.₅Zr₀.₅O₂ and 13 Å of amorphous SiO₂, with no vacuum. The periodic stack has 13 Å of orthorhombic Hf₀.₅Zr₀.₅O₂(100), at its own lattice, and 13 Å of amorphous SiO₂, with two abrupt interfaces and no hydrogen. The crystal's longest axis is normal to the interfaces, so it is polarised along them, and not across them. The glass was melted and quenched between the crystal's faces, with springs to keep the crystal whole, on the learned potential NEP89, and then annealed on the learned potential PET-MAD, while a restraint kept the layers from polarising along the normal. This one was chosen from 8 that r²SCAN relaxed, by their energies, gaps, built-in fields and odd coordinations. It was made with Hf, of which Zr then replaced half, in an ordered pattern. r²SCAN aged it by keeping whichever of 252 local disturbances lowered it, and relaxed its atoms and its period. It is one model of many possible local structures.", "method": "Plane-wave PAW DFT in our DFT code, with waves that fade out about a cutoff of 510 eV and end at 561, the one k-point (¼, ¼, ¼) and 0.01 eV of Gaussian smearing. The meta-GGA r²SCAN and the screened hybrid HSE06 each relaxed all the atoms, at a fixed lattice. The learned potential PET-MAD, which knows no charge, relaxed 48 starts of the bare defect and 48 with the passivant, and proposed their forms. Rough neutral single points, and then the relaxed states' orbitals, suggested which charges could be stable with the Fermi level between about -0.4 and 7.0 eV on HSE06's scale below. No charge past ±4 was tried, nor past ±2 in a cell that differs from the clean one only by an O atom or an added H. r²SCAN relaxed the likeliest forms, and any that were built by rule, with the charge +2, +1 or 0 when bare and +1, 0 or −1 with the passivant. In each charge that the bare defect or the passivated one held, it also relaxed any new form among the lowest two that another learned potential found from those forms and 32 or more distortions. For the bare and the passivated defect that search had two rounds, whose starts and forms are counted together, repeats included. The second had more and other distortions, and handed up to twice as many forms to r²SCAN. In the end each charge's Gaussian was moved across the layers from the defect's centre, by its fitted dipole over that charge and by 4 Å at most. The dipole was fitted again there, and that correction is the one used unless it gave a lower energy. The forms were then ranked again. HSE06 relaxed the lowest of them, and further starts. Each charge's lowest state was then solved again with a free spin and a search for lower electronic states. A charge counts only if it stays at the defect, and its periodic images are removed by this study's own solution of Komsa and Pasquarello's model for layered dielectrics. The single points are only of the charges that HSE06 holds. So small a cell can't show a shallow level. A layer's band edges are calculated apart, in the same functional on a k-mesh, and lined up by the potential at its inner atoms. They are the bulk material's, and lack a thin layer's confinement, though a monolayer's are those of the lone sheet. A crystal's have r²SCAN's shift from spin–orbit coupling, which nothing else has, and a glass's lie in the tails of its bands. No energy has vibrations or temperature.", "known_errors": "Against 10 measured activation energies of H₂'s reaction with dangling bonds and of the H's loss, with zero-point terms, HSE06 was 0.35 eV off on average (16% of their size). That missed our marks, but beat predicting no change between like cases. The others' mean misses were: HISS 0.36 eV (17%), r²SCAN 0.39 eV (18%). At the Si and Ge of a channel, its barriers counted from H₂ in the gas were on average 0.33 eV too low (21%), and its energies to free an H atom 0.48 eV too high (18%). Some of the measured barriers count from H₂ dissolved in the oxide, which could move that first error by 0.1 eV (6%) either way. Those are all in Si, SiGe, SiC or SiO₂, and no other material's, passivant's or step's energy was checked. r²SCAN's anharmonic X–H stretches were on average 2.6% from 12 measured ones, some of them on free surfaces. That failed our check, as it did no better between like cases than predicting no change. Against 10 measured levels of dangling bonds at Si and SiC under SiO₂, HSE06 was 0.58 eV off on average (28% of the gap). That failed our check, as it did no better between like cases than predicting no change. On Si its +1/0 levels were on average 0.31 eV too low (28%), and its 0/−1 levels 0.13 eV too high (12%). On SiC those of a C adatom over a second-layer C, which may not be the measured centre, were 2.01 eV too high (62%). Against 46 measured levels of main-group defects in bulk crystals, placed in the middle of such stacks' channels, HSE06 gave a value for 43, and was 0.13 eV off on average (7% of the gap). That missed our marks, but beat predicting no change between like cases. Against 24 measured levels of transition metals placed likewise, HSE06 was 0.18 eV off on average (13% of the gap). That passed our check. Against 9 measured levels in insulators, which are less surely assigned, HSE06 gave a value for 7, and was 0.54 eV off on average (8% of the insulator's calculated gap), mostly too low. That missed our marks, but beat predicting no change between like cases. Against 36 measured valence offsets at insulators, HSE06 was 0.73 eV off on average (36% of their size), mostly too low. That missed our marks, but beat predicting no change between like cases. HSE06's isotropic hyperfine couplings were a median of 22% from 9 measured ones. That missed our marks, but beat predicting no change between like cases. A 4×4 k-mesh moved r²SCAN's formation energies of seven defects by up to 0.03 eV (about 1%) in a stack on Si that is 12 Å wide, and a Si vacancy's by 0.18 eV (about 5%) in one of 11 Å. The search for forms had one round unless the method says two, and it can miss a lower one, above all in a glass. After one round, a harder search put some charge over 0.1 eV lower in r²SCAN in 18 of 70 random defects, by 0.55 eV on average (19% of those formation energies) and up to 1.3. After two, a third round did so in 8 of 50 others, by 0.47 eV on average (23% of those formation energies) and up to 1.0. A state with fewer than two unpaired electrons had our DFT code's light search for lower electronic states, and its standard one lowered none of 180 such states. In 139 defects, VASP's r²SCAN levels on the same structures differed by 0.02 eV on average (0.8% of the first layer's HSE06 gap). In 73 cases drawn at random, a wider search from another seed found a passivated form over 0.1 eV lower in r²SCAN for 21, by up to 3.44 eV (74% of its binding energy). In 69 cases, VASP's r²SCAN binding energy on the same structures differed by 0.03 eV on average (0.5%).", "notes": ["The lone interstitial: In HSE06's charge −1 it brings the new bond Si164–F262. Charge +1 is lower in part of the gap, with holes in a new bond between two of the stack's anions beside the F.", "Bare: In HSE06 these atoms have left their sites in the clean stack, by up to 2.1 Å: in charge +2 and +1, O196. The energies and levels of such a charge include that rearrangement.", "Bare: In HSE06's charge +2 and +1 the stack has rebonded well beyond the defect, and an atom over 5 Å away has moved by over 1 Å. Its energy and levels include that rearrangement.", "Bare: The defect may have further levels in its own layer's wider gap, since a charge whose orbital lies in the bands of orthorhombic Hf₀.₅Zr₀.₅O₂ can't be kept on it here.", "With the passivant: In charge −1 the atoms ended in different forms in HSE06 and r²SCAN, so part of their difference is one of structure.", "With the passivant: The defect may have further levels in its own layer's wider gap, since a charge whose orbital lies in the bands of orthorhombic Hf₀.₅Zr₀.₅O₂ can't be kept on it here."], "conventions": "Edges, levels and orbitals count from each functional's own valence edge of orthorhombic Hf₀.₅Zr₀.₅O₂, where that layer comes nearest to the bare defect, though a lone interstitial inside that layer counts from the edge at its own place. A built-in field makes that edge vary with depth, which moves any energy that changes the charge. A binding energy is what it takes to remove the passivant, and a reaction energy is negative where passivation gives energy off. An energy at an edge or at mid-gap has the Fermi level there in orthorhombic Hf₀.₅Zr₀.₅O₂, and each defect in its lowest held charge. Atoms keep their numbers in the clean stack, added ones follow those, and z runs across the layers. Each near atom is at its periodic image nearest the defect, so a bond may cross the cell's edge. An IAO charge is an atom's charge in our DFT code's intrinsic atomic orbitals.", "band_edges_eV": {"HSE06": {"orthorhombic Hf₀.₅Zr₀.₅O₂": {"valence": 0.0, "conduction": 5.57}, "amorphous SiO₂": {"valence": -0.43, "conduction": 7.04}}, "HISS": {"orthorhombic Hf₀.₅Zr₀.₅O₂": {"valence": 0.0, "conduction": 6.44}, "amorphous SiO₂": {"valence": -0.46, "conduction": 8.08}}, "TASK": {"orthorhombic Hf₀.₅Zr₀.₅O₂": {"valence": 0.0, "conduction": 5.2}, "amorphous SiO₂": {"valence": -0.42, "conduction": 8.08}}, "r²SCAN": {"orthorhombic Hf₀.₅Zr₀.₅O₂": {"valence": 0.0, "conduction": 4.45}, "amorphous SiO₂": {"valence": -0.33, "conduction": 6.04}}, "G₀W₀ from HSE06, in the bulk crystal, on HSE06's scale, with no like correction to the defect's levels": {"known_error": "G₀W₀'s edges aren't shown to be better than the hybrids'. It has no vertex terms or vibrations, its gap of Si is 1.41 eV, or 26% over the 1.12 measured at room temperature, and a start from r²SCAN made seven crystals' gaps 6 to 15% narrower.", "orthorhombic Hf₀.₅Zr₀.₅O₂": {"valence": -0.77, "conduction": 5.62}}}, "binding_energy_eV": {"against a free F atom": {"with both in charge +1": {"HSE06": 5.61, "HISS": 5.88, "r²SCAN": 5.74}, "with both in charge 0": {"HSE06": 4.48, "HISS": 4.63, "r²SCAN": 4.9}, "at the valence edge": {"HSE06": 2.44, "HISS": 2.13, "r²SCAN": 3.43}, "at mid-gap": {"HSE06": 5.22, "HISS": 5.35, "r²SCAN": 5.66}, "at the conduction edge": {"HSE06": 4.84, "HISS": 5.02, "r²SCAN": 4.9}}, "against interstitial F, as found at one place 5.9 Å into the amorphous SiO₂": {"at the valence edge, with that as the fluoride ion": {"HSE06": 3.23, "r²SCAN": 3.22}, "at mid-gap, with that as the fluoride ion": {"HSE06": 3.23, "r²SCAN": 3.22}, "at the conduction edge, with that as the fluoride ion": {"HSE06": 0.07, "r²SCAN": 0.24}, "at the valence edge, with that in its lowest charge, which in HSE06 is +1": {"HSE06": 0.16, "r²SCAN": 1.76}}}, "reaction_energy_at_mid-gap_eV": {"exchanging atoms with F₂ molecules": {"HSE06": -4.45, "HISS": -4.7, "r²SCAN": -4.8}, "from HF, giving off 1/2 H₂": {"HSE06": -1.54, "HISS": -1.66, "r²SCAN": -1.98}}, "effect on the gap of orthorhombic Hf₀.₅Zr₀.₅O₂": {"bare, it has a deep level in the gap; with the passivant, it has a deep level in the gap": ["HSE06", "HISS", "TASK", "r²SCAN"]}, "lowest_held_charges_as_the_Fermi_level_rises_through_that_gap": {"bare": {"HSE06": ["+2", "0"], "HISS": ["+2", "0"], "TASK": ["+2", "+1", "0"], "r²SCAN": ["+2", "0"]}, "passivated": {"HSE06": ["+1", "0", "−1"], "HISS": ["+1", "0", "−1"], "TASK": ["+1", "0"], "r²SCAN": ["+1", "0"]}}, "charge_transition_levels_eV": {"bare": {"+2/+1, which are never the lowest together in HSE06": {"HSE06": 3.17, "HISS": 3.75, "TASK": 2.71, "r²SCAN": 2.31}, "+2/0": {"HSE06": 3.0, "HISS": 3.61, "TASK": 2.93, "r²SCAN": 2.27}, "+1/0, which are never the lowest together in HSE06": {"HSE06": 2.84, "HISS": 3.47, "TASK": 3.14, "r²SCAN": 2.24}}, "passivated": {"+1/0": {"HSE06": 3.97, "HISS": 4.72, "TASK": 3.07, "r²SCAN": 3.08}, "0/−1": {"HSE06": 5.2, "HISS": 6.06, "TASK": 5.3, "r²SCAN": 4.52}}}, "agreement_of_the_functionals": {"spread_of_the_binding_energy_at_mid-gap": "0.44 eV, or 8% of HSE06's binding energy", "all_give_the_reaction_with_the_elements_one_sign": true}, "bare_at_mid-gap_in_HSE06": [{"charge": "+2", "net_spin_moment_mu_B": 0, "atoms": [{"atom": "Si182", "bonds_angstrom": {"O211": 1.557, "O148": 1.569, "O210": 1.622, "O209": 1.872}, "bond_angles_degrees": [85.3, 111.9, 113.6, 113.8, 114.4, 114.6], "iao_charge": 1.86, "iao_charge_in_the_clean_stack": 1.83}, {"atom": "Si185", "bonds_angstrom": {"O194": 1.587, "O224": 1.595, "O237": 1.609, "O209": 1.8}, "bond_angles_degrees": [97.6, 99.1, 108.9, 115.9, 117.0, 119.0], "iao_charge": 1.85, "iao_charge_in_the_clean_stack": 1.84}, {"atom": "Zr43", "bonds_angstrom": {"O94": 1.973, "O147": 2.022, "O115": 2.083, "O128": 2.084, "O105": 2.127, "O205": 2.164}, "iao_charge": 1.53, "iao_charge_in_the_clean_stack": 1.58}, {"atom": "O196", "bonds_angstrom": {"Si154": 1.613, "Si159": 1.634}, "bond_angles_degrees": [119.8], "iao_charge": -0.92, "iao_charge_in_the_clean_stack": -0.82}, {"atom": "Hf50", "bonds_angstrom": {"O127": 1.919, "O135": 2.018, "O105": 2.181, "O214": 2.188, "O137": 2.224, "O119": 2.527, "O242": 2.63}, "iao_charge": 1.62, "iao_charge_in_the_clean_stack": 1.57}, {"atom": "Si154", "bonds_angstrom": {"O145": 1.572, "O141": 1.612, "O196": 1.613, "O242": 1.704}, "bond_angles_degrees": [105.1, 107.0, 108.5, 109.3, 109.8, 116.6], "iao_charge": 1.77, "iao_charge_in_the_clean_stack": 1.77}, {"atom": "O237", "bonds_angstrom": {"Si185": 1.609, "Si159": 1.679}, "bond_angles_degrees": [131.1], "iao_charge": -0.91, "iao_charge_in_the_clean_stack": -0.91}], "distances_across_the_defect_angstrom": {"Si182–Si185": 3.47}, "new_bonds_angstrom": {"Hf50–O137": 2.22, "Si154–O196": 1.61, "Si182–O209": 1.87, "Si185–O237": 1.61}, "broken_bonds_angstrom": {"Zr43–O196": 4.0, "Hf50–O196": 3.53, "Si154–O237": 3.1}, "largest_move_of_a_host_atom_angstrom": {"within 5 Å": 1.96, "beyond": 2.15}, "included_correction_for_periodic_images_eV": 0.36}], "higher_forms_with_the_passivant": {"charge +1": {"r²SCAN": [{"eV_higher": 0.46, "net_spin_moment_mu_B": 0, "new_bonds_angstrom": {"Si182–F262": 1.61, "Si185–O226": 1.87}}]}, "charge 0": {"r²SCAN": [{"eV_higher": 0.33, "net_spin_moment_mu_B": 1, "new_bonds_angstrom": {"Si185–F262": 1.58}}, {"eV_higher": 0.57, "net_spin_moment_mu_B": 1, "new_bonds_angstrom": {"Si182–F262": 1.59}}, {"eV_higher": 0.73, "net_spin_moment_mu_B": 1, "new_bonds_angstrom": {"Si185–F262": 1.58}}]}, "charge −1": {"HSE06": [{"eV_higher": 0.04, "net_spin_moment_mu_B": 0, "new_bonds_angstrom": {"Si182–F262": 1.57}}], "r²SCAN": [{"eV_higher": 0.04, "net_spin_moment_mu_B": 0, "new_bonds_angstrom": {"Si182–Si185": 2.42, "Si182–F262": 1.68}}, {"eV_higher": 0.09, "net_spin_moment_mu_B": 0, "new_bonds_angstrom": {"Si185–F262": 1.58}}, {"eV_higher": 0.46, "net_spin_moment_mu_B": 0, "new_bonds_angstrom": {"Si182–Si185": 2.47, "Si185–F262": 1.66}}, {"eV_higher": 0.61, "net_spin_moment_mu_B": 0, "new_bonds_angstrom": {"Si162–Si185": 2.4, "Si182–F262": 1.58}, "broken_bonds_angstrom": {"Si162–O209": 3.32}}]}}, "run_times": ["r²SCAN relaxation in our DFT code, 43 runs (260 to 262 atoms): 148 to 1,425 s each on 16 vCPUs (AMD EPYC, AMD EPYC 9755, AMD EPYC 9R45, Intel Xeon, Intel Xeon 6975P-C, Intel Xeon Platinum 8375C).", "search of the defect's forms with the learned potential PET-MAD, 6 runs (260 to 262 atoms): 168 to 654 s each on 16 vCPUs (AMD EPYC, Intel Xeon).", "r²SCAN single point with a search for lower states in our DFT code, 6 runs (260 to 262 atoms): 239 to 1,339 s each on 16 vCPUs (AMD EPYC, Intel Xeon, Intel Xeon Platinum 8259CL).", "r²SCAN rough single points on the proposed forms in our DFT code, 12 runs (260 to 262 atoms): 177 to 1,507 s each on 16 vCPUs (AMD EPYC 9755, Intel Xeon).", "relaxations with a learned potential, and not DFT, 18 runs (260 to 262 atoms): 5 to 19 s each on one shared H100.", "r²SCAN relaxation in our DFT code, 22 runs (260 to 261 atoms): 15 to 43 s each on one H100.", "HSE06 relaxation in our DFT code, 3 runs (261 to 262 atoms): 552 to 638 s each on 16 vCPUs (AMD EPYC, Intel Xeon).", "HSE06 single point with a search for lower states in our DFT code (261 atoms): 51 s on one H200.", "HSE06 relaxation in our DFT code, 9 runs (260 to 262 atoms): 21 to 53 s each on one H100.", "HSE06 single point with a search for lower states in our DFT code, 6 runs (260 to 261 atoms): 53 to 65 s each on one H100.", "r²SCAN single point with a search for lower states in our DFT code, 6 runs (261 to 262 atoms): 17 to 42 s each on one H100.", "HISS single point with a search for lower states in our DFT code, 7 runs (260 to 261 atoms): 67 to 82 s each on one H100.", "TASK single point with a search for lower states in our DFT code, 6 runs (260 to 261 atoms): 18 to 28 s each on one H100.", "TASK single point with a search for lower states in our DFT code (261 atoms): 261 s on 16 vCPUs (AMD EPYC).", "HSE06 relaxation in our DFT code (262 atoms): 957 s on 32 vCPUs (Intel Xeon).", "HSE06 single point with a search for lower states in our DFT code, 3 runs (262 atoms): 1,470 to 2,971 s each on 32 vCPUs (Intel Xeon)."]}